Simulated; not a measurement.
{"formula": "NaIO2F2", "space_group": "Cmcm", "property": "surface energy and band edges", "of": {"face": "(1 1 0)", "termination": "F, with I at 1.47 Å, 2 O at 2.24 Å and F at 2.95 Å beneath it as cut"}, "method": {"name": "r²SCAN on a slab, with HSE06 for the band edges that are marked so", "program": "dft", "known_error": "In our tests on ten faces, ionisation energies were on average 0.4 eV off in HSE06 and 0.8 in r²SCAN, and up to 1.1 and 1.7 too low (MgO), and seven faces' affinities 0.3 and 0.4 eV off on average, and up to 0.9 and 1.2; the surface energy is untested."}, "notes": ["The band edges are the crystal's own, and leave out the face's states in the gap.", "The cut isn't flat, but goes round some atoms.", "The cut breaks 10.8 Na–F (2.35 Å) bonds per nm², for the two new faces together.", "The slab is bare and stoichiometric. A learned potential (PET-OMat) chose its cut and starting positions, from which r²SCAN relaxed it, with its middle held. A reconstruction may have been missed.", "The values leave out spin–orbit coupling.", "The remaining notes are on the crystal's structure and ground state.", "The gap of a halide in r²SCAN is typically 25 to 35% too narrow, by our tests."], "values": {"surface_energy_J_per_m2": 0.36, "ionisation_energy_eV": 8.08, "electron_affinity_eV": 3.11, "ionisation_energy_hse06_eV": 8.82, "electron_affinity_hse06_eV": 2.8, "gap_at_face_eV": 4.84, "filled_surface_states_above_valence_top_eV": 0.13, "tensile_surface_stress_averaged_over_directions_N_per_m": 0.1, "outer_atoms_move_out_from_slab_middle_A": {"F": -0.28}}, "structure": {"cell": {"a": 6.965, "b": 7.29, "c": 7.343}, "sites": [["Na", "4a", 0, 0, 0], ["I", "4c", 0, 0.464, 0.25], ["O", "8f", 0, 0.3112, 0.0606], ["F", "8g", 0.2073, 0.9642, 0.25]], "relaxed_in": "r²SCAN", "starting_structure": "a measured one from the Crystallography Open Database", "slab": {"atoms": 48, "thickness_A": 20.1, "surface_cell": {"a": 5.04, "b": 7.34, "gamma": 90.0}}}, "ground_state": {"method": "r²SCAN", "program": "dft", "energy_above_hull_meV_per_atom": 0, "magnetic_order": "none"}, "notes_on_the_results": {"notes": ["Another cut of this face gives 0.4 J/m²."]}, "run_times": {"this_property": ["The learned potential PET-OMat, first guess at the structure, which DFT may not use (12 atoms): 11 s on 4 vCPUs (AMD EPYC).", "The learned potential PET-OMat, screening and relaxations of candidate slabs, 3 runs (at most 128 atoms): from 2.4 min (1 face) to 9.4 min (12 faces) on 16 vCPUs, summing to 15 min.", "r²SCAN relaxation in a fixed cell, 8 runs (cell with vacuum): from 17 s (36 atoms, 9 k-points, 5 steps) to 69 s (120 atoms, 4 k-points, 6 steps) on 16 vCPUs (AMD EPYC), summing to 4.8 min.", "r²SCAN single point, 7 runs: from 8 s (12 atoms, 63 k-points) to 27 s (36 atoms, 6 k-points, cell with vacuum) on 4 vCPUs (AMD EPYC), summing to 2.0 min.", "r²SCAN single point, 8 runs (cell with vacuum): from 8 s (36 atoms, 12 k-points) to 59 s (120 atoms, 6 k-points) on 16 vCPUs (AMD EPYC), summing to 3.2 min.", "r²SCAN single point with band energies, 4 runs (cell with vacuum): from 27 s (60 atoms, 9 k-points, bands at 16 k-points) to 2.8 min (120 atoms, 6 k-points, bands at 17 k-points) on 16 vCPUs (AMD EPYC), summing to 4.8 min.", "r²SCAN single point with band energies (12 atoms, 32 k-points, bands at 1 k-point): 6 s on 4 vCPUs (AMD EPYC).", "HSE06 single point with band energies (12 atoms, 32 k-points, bands at 3 k-points): 20 s on 16 vCPUs (AMD EPYC).", "HSE06 single point, 4 runs (cell with vacuum): from 31 s (36 atoms, 4 k-points) to 2.1 min (72 atoms, 4 k-points) on 16 vCPUs (AMD EPYC), summing to 4.0 min.", "Together these used 8.8 vCPU-hours.", "These runs were for 4 cuts of its faces together."]}}